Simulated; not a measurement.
{"formula": "TlSrLaCuO5", "space_group": "P4mm", "property": "relaxed structure and formation energy", "method": {"name": "r²SCAN", "program": "dft", "known_error": "On oxides and halides in our tests, it missed measured formation enthalpies by 0.07 eV per atom and volumes by 1% on average. Its competing phases and elements may have used any of our builds. Put on one zero, their energies agreed within 0.13 meV per atom in nine of ten, but about one magnetic run in fifty ended in another state."}, "notes": ["A learned potential took the relaxation's first steps, and DFT finished it. No distortion of lower symmetry was looked for, except any that an order of spins or orbitals brings, so the crystal may be unstable against one.", "The values with spin–orbit coupling rest on a further run, with no atom moved and the spins started along c. All the others leave it out.", "The hull is built from a list of measured and predicted phases of these elements, in the same method. Most of those were relaxed by a learned potential and then loosely by DFT, which in a few left the potential's cell as it was.", "In our tests the cohesive energies of 22 transition metals missed by 0.4 eV per atom on average, and a compound carries its elements' errors in proportion.", "Without spin–orbit coupling, which lowers free atoms of Tl, Pb, Bi and Po, the cohesive energy is too high.", "A label such as O1 counts that element's sites, in the structure's order.", "Our list of phases has no other structure of this formula, so none was compared.", "The relaxed crystal is itself among the listed phases, one from the Materials Project.", "r²SCAN binds monovalent Cu in oxides too weakly against divalent Cu and the metal, by about 0.1 eV for each Cu atom in our test against measurement. So it makes Cu₂O unstable against CuO and Cu, though the real one is stable.", "Its gap is called direct or indirect in the zone of the magnetic cell, which is twice as large as the crystal's primitive cell and folds its bands.", "r²SCAN can choose the wrong magnetic order, or give one to a crystal that really has none."], "caution": "Some of these results are doubtful; see the notes after them.", "values": {"formation_energy_eV_per_atom": -2.124, "energy_above_hull_meV_per_atom": 3, "cohesive_energy_eV_per_atom": 5.0, "band_gap_eV": 0.63, "gap_is_direct": false, "least_direct_gap_eV": 1.05, "density_g_per_cm3": 7.58, "volume_Å3_per_atom": 13.99, "magnetic_order": "antiferromagnetic", "kind_of_order_is_decided_in_this_method": true, "net_moment_μB_per_formula_unit": 0.0, "formation_energy_with_spin_orbit_eV_per_atom": -2.116, "band_gap_with_spin_orbit_eV": 0.6, "dimensions_of_bonding": 3, "is_polar": true, "nearest_neighbours_Å": {"Cu–O": 1.89, "Tl–O": 2.06, "La–O": 2.51, "Sr–O": 2.68}, "neighbours": {"Tl": "6 O (1 at 2.06, 1 at 2.07 and 4 at 2.67 Å, the nearest two 180° apart)", "Sr": "9 O (1 at 2.68, 4 at 2.71 and 4 at 2.72 Å)", "La": "9 O (1 at 2.51, 4 at 2.52 and 4 at 2.73 Å)", "Cu": "6 O (4 at 1.89, 1 at 2.29 and 1 at 2.40 Å) [CuO₆ octahedron, uneven bonds, angles 86 to 94°]", "O1": "1 Tl at 2.06 Å, 1 Cu at 2.29 Å (Tl–O–Cu 180°) and 4 Sr at 2.71 Å", "O2": "1 Tl at 2.07 Å, 1 Cu at 2.40 Å (Tl–O–Cu 180°) and 4 La at 2.73 Å", "O3": "1 La at 2.51 Å, 4 Tl at 2.67 Å and 1 Sr at 2.68 Å", "O4": "2 Cu at 1.89 Å (171° apart), 2 La at 2.52 Å and 2 Sr at 2.72 Å"}, "shortest_distances_of_other_pairs_Å": {"Sr–Cu": 3.23, "La–Cu": 3.23, "Sr–La": 3.63, "Tl–Sr": 3.68, "Tl–La": 3.77, "Tl–Tl": 3.78, "Sr–Sr": 3.78, "La–La": 3.78, "Cu–Cu": 3.78}, "lowest_mixture_of_other_formulas": [{"formula": "La2CuO4", "space_group": "I4/mmm", "share_of_atoms": 0.389, "formation_energy_eV_per_atom": -2.874, "structure_is_from": "the Materials Project"}, {"formula": "Tl2SrO4", "space_group": "Pnma", "share_of_atoms": 0.389, "formation_energy_eV_per_atom": -1.486, "structure_is_from": "the Materials Project"}, {"formula": "SrCuO2", "space_group": "Cmcm", "share_of_atoms": 0.222, "formation_energy_eV_per_atom": -1.941, "structure_is_from": "the Materials Project"}], "energy_above_that_mixture_meV_per_atom": 3}, "structure": {"cell": {"a": 3.777, "c": 8.826}, "sites": [["Tl", "1a", 0, 0, 0], ["Sr", "1b", 0.5, 0.5, 0.2873], ["La", "1b", 0.5, 0.5, 0.6986], ["Cu", "1a", 0, 0, 0.4928], ["O", "1a", 0, 0, 0.2329], ["O", "1a", 0, 0, 0.7651], ["O", "1b", 0.5, 0.5, 0.9835], ["O", "2c", 0.5, 0, 0.5096]], "relaxed_in": "r²SCAN", "before_relaxation": {"source": "a calculated one from the Materials Project", "space_group": "P4mm", "cell": {"a": 3.808, "c": 8.94}, "sites": [["Tl", "1a", 0, 0, 0], ["Sr", "1b", 0.5, 0.5, 0.287], ["La", "1b", 0.5, 0.5, 0.7003], ["Cu", "1a", 0, 0, 0.4949], ["O", "1a", 0, 0, 0.2338], ["O", "1a", 0, 0, 0.7654], ["O", "1b", 0.5, 0.5, 0.9817], ["O", "2c", 0.5, 0, 0.5136]]}}, "notes_on_the_results": {"notes": ["Through its 6 O, Tl shares edges with 4 Tl, 4 Sr and 4 La, and corners with 4 Tl (Tl–O–Tl 174°) and 2 Cu. Through its 9 O, Sr shares faces with 4 Sr, 1 La and 4 Cu, edges with 4 Tl, and corners with 4 Sr and 5 La. Through its 9 O, La shares faces with 1 Sr, 4 La and 4 Cu, edges with 4 Tl, and corners with 5 Sr and 4 La. Through its 6 O, Cu shares faces with 4 Sr and 4 La, and corners with 2 Tl and 4 Cu (Cu–O–Cu 171°).", "The formation energy is relative to hcp Tl, fcc Sr (ferromagnetic in r²SCAN, unlike the real metal; the moments lower that metal by about 8 meV per Sr atom), double hcp La, fcc Cu and O₂ molecules.", "Without a U, the gap in r²SCAN of a compound with moments on an open d shell can be several times too narrow."]}, "run_times": {"relaxation_and_ground_state": ["The learned potential PET-MAD, first guess at the structure, which DFT may not use (9 atoms): 11 s on 4 vCPUs (AMD EPYC).", "r²SCAN single point, 13 runs: from 17 s (9 atoms, 216 k-points, light settings) to 96 s (18 atoms, 128 k-points, spin-polarised, light settings) on 4 vCPUs (Intel Xeon), summing to 8.8 min.", "r²SCAN single point, 2 runs (18 atoms, spin-polarised, light settings): 13 s (108 k-points) and 18 s (128 k-points) on 16 vCPUs (Intel Xeon).", "r²SCAN relaxation, 4 runs (spin-polarised): from 7 s (18 atoms, 72 k-points, 5 steps) to 30 s (9 atoms, 294 k-points, 6 steps) on 16 vCPUs, summing to 75 s.", "r²SCAN single point with band energies, 2 runs (18 atoms, 147 k-points, spin-polarised): 18 s (bands at 11 k-points) and 38 s (bands at 61 k-points) on 16 vCPUs (Intel Xeon).", "r²SCAN single point with band energies (18 atoms, 75 k-points, bands at 9 k-points, spin-polarised): 57 s on 4 vCPUs (Intel Xeon).", "r²SCAN+SOC single point with band energies (18 atoms, 75 k-points, bands at 9 k-points): 49 s on 16 vCPUs (Intel Xeon).", "Together these used 96 vCPU-minutes."]}}